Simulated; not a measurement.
{"formula": "Pd5InAl4", "space_group": "P4/mmm", "property": "Bader charges", "method": {"name": "r²SCAN, with Bader's analysis of the density", "program": "our DFT code", "known_error": "In our tests on over 100 crystals, our DFT code's and VASP's mean charges of an element differed by 0.01 e in the median, and by about 0.3 e at most, in perchlorates, where our DFT code's match a calculation with all the electrons."}, "notes": ["Sites are numbered by element in the order of the structure's list, and are given only where an element's atoms differ by 0.05 e or more.", "A Bader charge is not an oxidation state: in a salt it's usually smaller, and in an alloy it also counts how the atoms share the space.", "Our own script averages the atoms' charges, and gives any maximum of the density on a bond between two like atoms of a non-metal or metalloid to those atoms.", "Electrons between the atoms, as in an electride, count as an atom's unless the density has a maximum there."], "values": {"mean_charges_e": {"Pd": -1.57, "In": 0.51, "Al": 1.84}, "charges_of_unlike_sites_e": {"Pd1": -1.81, "Pd2": -1.76, "Pd3": -1.27, "Al1": 1.8, "Al2": 1.87}, "mean_basin_volumes_Å3": {"Pd": 21.1, "In": 16.9, "Al": 6.5}}, "structure": {"cell": {"a": 3.06, "c": 15.863}, "sites": [["Pd", "1a", 0, 0, 0], ["Pd", "2g", 0, 0, 0.1922], ["Pd", "2g", 0, 0, 0.3793], ["In", "1d", 0.5, 0.5, 0.5], ["Al", "2h", 0.5, 0.5, 0.096], ["Al", "2h", 0.5, 0.5, 0.2885]], "relaxed_in": "r²SCAN", "starting_structure": "a calculated one from the Alexandria database"}, "ground_state": {"method": "r²SCAN", "program": "our DFT code", "energy_above_hull_meV_per_atom": 25, "magnetic_order": "none"}, "run_times": {"this_property": ["Our DFT code, r²SCAN single point with Bader charges (10 atoms, 576 k-points): 30 s on 4 vCPUs (AMD EPYC)."]}}